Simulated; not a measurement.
{"material": "amorphous Ga₃₇In₃₂Sn₃₁ oxide", "nominal_atomic_percent": {"Ga": 13.94, "In": 12.05, "O": 62.34, "Sn": 11.68}, "how_its_cells_were_made": "The learned potential PET-MAD-S 1.6 cooled 6 melts of about 100 atoms (starting temperature 3600 to 4000 K) at 80 to 88 K/ps, with its pressure corrected to DFT's, to 45% of their starting temperature, and then to 300 K in a few ps. VASP, in r²SCAN+rVV10 without spin, then relaxed each glass's atoms and volume at 0 K. Springs kept the hot anions from pairing. So fast a quench leaves more disorder than a real glass has, and the composition may really crystallise or unmix.", "cell": "Number 6 of 6. One cell's values scatter about the glass's.", "atoms_in_the_cell": {"Ga": 14, "In": 12, "O": 61, "Sn": 11}, "structure": {"method": "A learned potential's quench, last relaxed in r²SCAN+rVV10 by our DFT code.", "cubic_cell_side_angstrom": 10.705, "positions_angstrom": {"Ga": [[4.04, 2.88, 9.07], [9.61, 4.62, 9.63], [6.52, 0.53, 3.34], [4.85, 8.19, 3.56], [3.05, 0.35, 3.8], [10.27, 8.56, 2.25], [4.72, 2.7, 4.9], [6.7, 1.02, 6.37], [5.65, 5.43, 3.1], [0.96, 2.01, 9.58], [8.5, 2.5, 3.7], [3.28, 1.5, 0.92], [10.54, 0.21, 4.55], [8.76, 7.63, 7.45]], "In": [[3.53, 0.24, 7.18], [9.3, 2.79, 7.12], [7.03, 8.64, 0.87], [6.61, 5.51, 9.34], [6.68, 2.71, 0.56], [9.86, 0.59, 1.1], [0.76, 2.93, 2.43], [10.17, 5.14, 4.63], [4.01, 5.24, 6.85], [2.49, 5.3, 3.72], [1.91, 8.27, 5.49], [0.58, 9.56, 8.42]], "O": [[10.01, 1.39, 3.18], [8.67, 3.54, 5.26], [7.32, 1.92, 2.41], [9.1, 7.03, 2.72], [5.51, 3.67, 9.78], [8.94, 9.38, 1.16], [5.12, 1.23, 0.76], [9.24, 9.17, 8.39], [6.82, 9.81, 9.69], [0.38, 4.4, 6.61], [1.6, 8.38, 9.79], [4.1, 6.42, 3.11], [0.24, 2.28, 0.61], [6.54, 4.66, 1.74], [2.12, 9.5, 7.12], [1.06, 3.65, 4.33], [5.68, 6.18, 6.1], [4.43, 8.85, 8.5], [1.53, 10.17, 4.52], [2.55, 6.77, 7.13], [7.75, 4.33, 7.73], [9.35, 4.14, 2.82], [1.75, 5.67, 9.35], [10.63, 1.53, 5.91], [6.45, 7.05, 3.5], [4.59, 1.11, 8.72], [6.07, 4.08, 4.29], [1.12, 6.53, 4.63], [6.6, 9.41, 3.14], [2.67, 2.63, 10.31], [5.53, 10.34, 6.59], [8.06, 1.2, 7.6], [8.19, 1.33, 10.68], [9.62, 6.12, 8.53], [9.7, 9.25, 4.02], [10.5, 0.41, 9.57], [8.53, 6.24, 5.39], [4.86, 1.15, 3.82], [10.42, 3.21, 8.83], [7.05, 7.27, 8.13], [3.51, 4.12, 5.1], [5.8, 2.65, 6.39], [7.47, 6.75, 0.25], [2.02, 4.56, 1.85], [3.49, 9.36, 2.9], [0.74, 9.97, 1.73], [7.66, 0.98, 4.78], [4.64, 6.0, 8.73], [8.08, 4.23, 10.51], [2.95, 10.55, 0.05], [3.11, 3.59, 7.62], [10.25, 5.44, 0.48], [5.0, 8.89, 0.72], [3.1, 1.5, 5.48], [2.49, 1.61, 2.55], [1.08, 7.47, 1.91], [7.61, 8.65, 6.05], [3.21, 7.05, 0.49], [1.72, 1.45, 7.92], [10.67, 7.75, 6.82], [4.25, 8.34, 5.35]], "Sn": [[3.24, 7.33, 9.16], [8.45, 0.09, 9.18], [7.1, 4.74, 5.92], [1.46, 5.98, 0.61], [5.74, 8.27, 6.88], [4.93, 10.35, 10.07], [8.42, 5.46, 1.49], [0.71, 6.07, 7.66], [8.06, 8.02, 4.22], [2.42, 8.93, 1.16], [1.66, 2.73, 6.26]]}}, "density": {"method": "The volume that VASP's r²SCAN+rVV10 gave after the learned potential's quench.", "known_error": "It was 4% from the measured density (root mean square) in 45 oxide glasses and dense films.", "g_per_cm3": 6.28}, "thermal_conductivity": {"method": "Calculated by the harmonic theory of Allen and Feldman, in r²SCAN+rVV10 without spin, by our plane-wave PAW DFT code. That relaxed the cell's atoms again at its volume, to 0.003 eV/Å, and found its force constants by perturbation theory, at 500 eV and Γ. They were interpolated to 4×4×4 wavevectors, with the long-ranged forces of the Born charges. A mode's diffusivity sums its couplings to the others by the heat flux, and we gave that sum's delta function a Gaussian's standard deviation of 1.1 meV, which is four spacings of the lower half of the modes. The modes have Bose–Einstein statistics, and the structure is frozen at every temperature. Anharmonicity, the long free paths of sound waves, any electrons' heat and a film's interfaces are left out.", "known_error": "It usually reads low, and it failed its check on films. For about 55 bulk oxide glasses at room temperature, it gave a median 0.8 of the measured value, and 0.65 to 1.1 for eight in ten. About a quarter of those were measured as diffusivities, which we multiplied by our own heat capacities. For 19 oxide and nitride films the median was 0.8 too, but that range was 0.5 to 1.6, and it predicted the changes between one laboratory's films no better than assuming none. In–Zn and In–Ga–Zn oxides read 0.45 to 0.75, and no oxide of Hf or Zr could be checked. Other temperatures are nearly unchecked, and the cold values can be much lower still, as Si₃N₄'s was at 100 K.", "cautions": ["Some of these results are doubtful; see the notes after them."], "at_300_k_w_per_m_k": 0.83, "along_x_y_and_z_at_300_k_w_per_m_k": [0.874, 0.818, 0.799], "by_temperature_w_per_m_k": {"100 K": 0.464, "150 K": 0.612, "200 K": 0.712, "250 K": 0.782, "300 K": 0.83, "400 K": 0.89, "500 K": 0.923, "600 K": 0.942}, "notes_on_the_results": {"cautions": ["In this cell, the Bragg reflections are near or over our limit for a glass, so there may be some crystalline order."]}}, "dielectric_response": {"method": "Perturbation theory in r²SCAN+rVV10 by our DFT code, on a shifted 2×2×2 mesh, with the ions' part from the harmonic modes at Γ. One soft mode can dominate that part in a cell.", "known_error": "These weren't themselves checked against measurements. In 356 oxide cells both constants were a median 2% above those of a method in VASP, whose static constant erred by about 25% against measured oxides. That one was 1.6 to 1.8 times too high for five of nine films with much La or Zr, and only 0.4 to 0.6 of the four highest measured constants, those of Nb₂O₅, SrTa₂O₆, LaLuO₃ and a bismuth borate.", "electronic_dielectric_constant": 4.15, "static_dielectric_constant": 14.9, "mean_born_charges_e": {"Ga": 3.02, "In": 3.3, "O": -2.06, "Sn": 4.0}}, "run_times": ["r²SCAN+rVV10 relaxation, perturbation theory with a field and Allen–Feldman sums in our DFT code (98 atoms): 634 s on 16 vCPUs (AMD EPYC)."]}